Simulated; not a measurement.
{"material": "amorphous Hf₀.₇Sr₀.₃O₁.₀₃N₀.₄₄ on GaN", "family": "amorphous insulators on GaN and silicon carbide", "design": {"channel": "GaN", "host": "Hf", "guest": "Sr", "share": 0.3, "nitrogen": 0.3}, "what": "one periodic stack of amorphous Hf₀.₇Sr₀.₃O₁.₀₃N₀.₄₄ and GaN(0001), with two interfaces", "formula": "Ga120Hf31Sr13H18N142O51", "method": "Quenched from the melt with the learned potential PET-MAD, and partly relaxed in r²SCAN with the channel's inner planes held. The barriers use this stack's line-up, HSE06 edges for the channel, and dielectric-dependent PBE0 edges for the vibrating glass. The channel is two mirrored halves, whose backs are capped with hydrogen and face each other across a gap.", "check_against_measurements": {"summary": "Barriers for holes were compared with 18 photoemission values from three groups, mostly of simple oxides on GaN. A change of insulator within one group's values was 0.63 eV off, against 1.03 eV for predicting no change, but among the metal oxides alone it was hardly better than predicting no change. Barriers for electrons failed the same check (1.6 eV off, no better than no change), and oxynitrides, the interface's own dipole and the other properties are unchecked.", "properties": {"barrier for holes": {"bar": "missed, with an error in a change of 0.63 eV, where 0.5 was allowed and predicting no change gives 1.03", "least_change_taken_as_resolved": "0.65 eV"}}, "failed": {"barrier for electrons": "an error in a change of 1.63 eV, against a bar of 0.50 and 1.60 for predicting no change"}}, "known_limit": "Against 12 measured cases on GaN and SiC, ten of this method's conduction edges were within about 0.8 eV, as often high as low. MgO's was about 3 eV too low, and that of an oxide of Al and Ti 1.5 eV too high. So a change in the barrier for electrons between insulators was no better than predicting none.", "caveats": ["By our own rule, a cell is partly crystallised if its cations' strongest Bragg peak is over half a perfect crystal's. Glassy ones have 0.15 to 0.4 of it, and some lie between.", "The hybrid's gaps of these glasses can miss those of real films by about 2 eV either way. Silica's is 9.9 eV against a measured 8.9 (Afanas'ev and Stesmans, 2000), and MgO's barriers on GaN are 2.3 eV for holes and 0.1 for electrons, against a measured 1.2 and 2.8 (Supardan and colleagues, 2019)."], "against_photoemission": "This very pair wasn't compared. In the check's HfO₂ on GaN, the barrier for holes is 0.31 eV above the median of 2 series of measurements (whose values span 1.3 eV). Nitrogen moves the valence edge, and this design may miss by another amount.", "quench_ps": 13.8, "partly_crystallised": false, "strongest_bragg_peak_of_the_cations": 0.253, "barriers_ev": {"electrons": 1.719, "holes": -0.594}, "r2scan_gap_at_one_k_point_ev": 1.241, "largest_force_left_ev_angstrom": 0.067, "structure_from_learned_potential": {"lattice_angstrom": [[9.567, 5.524, 0.0], [-9.567, 5.524, 0.0], [0.0, 0.0, 47.513]], "sites_fractional": [["Ga", 0.989, 0.4961, 0.5911], ["Ga", 0.1652, 0.8285, 0.5839], ["Ga", 0.0049, 0.0117, 0.5932], ["Ga", 0.1642, 0.3449, 0.5908], ["Ga", 0.3229, 0.6713, 0.5936], ["Ga", 0.3336, 0.1717, 0.5902], ["Ga", 0.4937, 0.51, 0.589], ["Ga", 0.6732, 0.8361, 0.5915], ["Ga", 0.5011, 0.9984, 0.5836], ["Ga", 0.6647, 0.3332, 0.5905], ["Ga", 0.8231, 0.6603, 0.5888], ["Ga", 0.834, 0.1639, 0.593], ["N", 0.1565, 0.6606, 0.5751], ["N", 0.3327, 0.0007, 0.5772], ["N", 0.1692, 0.1757, 0.5774], ["N", 0.3281, 0.5091, 0.5768], ["N", 0.5012, 0.8317, 0.578], ["N", 0.4997, 0.339, 0.5777], ["N", 0.664, 0.6706, 0.5756], ["N", 0.8362, 0.0015, 0.5771], ["N", 0.6664, 0.1677, 0.5774], ["N", 0.8259, 0.4967, 0.5755], ["N", 0.9988, 0.8361, 0.5794], ["N", 0.9939, 0.331, 0.577], ["Ga", 0.1656, 0.6636, 0.5348], ["Ga", 0.3333, 0.0014, 0.5342], ["Ga", 0.1662, 0.1683, 0.5363], ["Ga", 0.3319, 0.5007, 0.536], ["Ga", 0.5001, 0.8301, 0.5358], ["Ga", 0.5009, 0.335, 0.5361], ["Ga", 0.666, 0.6673, 0.5352], ["Ga", 0.8337, 0.0005, 0.5364], ["Ga", 0.6696, 0.1691, 0.5354], ["Ga", 0.8332, 0.4995, 0.5353], ["Ga", 0.9979, 0.8341, 0.5358], ["Ga", 0.9994, 0.3327, 0.5362], ["N", 0.0, 0.5, 0.5224], ["N", 0.1667, 0.8333, 0.5224], ["N", 0.0, 0.0, 0.5224], ["N", 0.1667, 0.3333, 0.5224], ["N", 0.3333, 0.6667, 0.5224], ["N", 0.3333, 0.1667, 0.5224], ["N", 0.5, 0.5, 0.5224], ["N", 0.6667, 0.8333, 0.5224], ["N", 0.5, 0.0, 0.5224], ["N", 0.6667, 0.3333, 0.5224], ["N", 0.8333, 0.6667, 0.5224], ["N", 0.8333, 0.1667, 0.5224], ["Ga", 0.0, 0.5, 0.4812], ["Ga", 0.1667, 0.8333, 0.4812], ["Ga", 0.0, 0.0, 0.4812], ["Ga", 0.1667, 0.3333, 0.4812], ["Ga", 0.3333, 0.6667, 0.4812], ["Ga", 0.3333, 0.1667, 0.4812], ["Ga", 0.5, 0.5, 0.4812], ["Ga", 0.6667, 0.8333, 0.4812], ["Ga", 0.5, 0.0, 0.4812], ["Ga", 0.6667, 0.3333, 0.4812], ["Ga", 0.8333, 0.6667, 0.4812], ["Ga", 0.8333, 0.1667, 0.4812], ["N", 0.1667, 0.6667, 0.4677], ["N", 0.3333, 1.0, 0.4677], ["N", 0.1667, 0.1667, 0.4677], ["N", 0.3333, 0.5, 0.4677], ["N", 0.5, 0.8333, 0.4677], ["N", 0.5, 0.3333, 0.4677], ["N", 0.6667, 0.6667, 0.4677], ["N", 0.8333, 1.0, 0.4677], ["N", 0.6667, 0.1667, 0.4677], ["N", 0.8333, 0.5, 0.4677], ["N", 0.0, 0.8333, 0.4677], ["N", 1.0, 0.3333, 0.4677], ["Ga", 0.1667, 0.6667, 0.4265], ["Ga", 0.3333, 1.0, 0.4265], ["Ga", 0.1667, 0.1667, 0.4265], ["Ga", 0.3333, 0.5, 0.4265], ["Ga", 0.5, 0.8333, 0.4265], ["Ga", 0.5, 0.3333, 0.4265], ["Ga", 0.6667, 0.6667, 0.4265], ["Ga", 0.8333, 1.0, 0.4265], ["Ga", 0.6667, 0.1667, 0.4265], ["Ga", 0.8333, 0.5, 0.4265], ["Ga", 0.0, 0.8333, 0.4265], ["Ga", 1.0, 0.3333, 0.4265], ["N", 0.0, 0.5, 0.4131], ["N", 0.1667, 0.8333, 0.4131], ["N", 0.0, 0.0, 0.4131], ["N", 0.1667, 0.3333, 0.4131], ["N", 0.3333, 0.6667, 0.4131], ["N", 0.3333, 0.1667, 0.4131], ["N", 0.5, 0.5, 0.4131], ["N", 0.6667, 0.8333, 0.4131], ["N", 0.5, 0.0, 0.4131], ["N", 0.6667, 0.3333, 0.4131], ["N", 0.8333, 0.6667, 0.4131], ["N", 0.8333, 0.1667, 0.4131], ["Ga", 0.0, 0.5, 0.3719], ["Ga", 0.1667, 0.8333, 0.3719], ["Ga", 0.0, 0.0, 0.3719], ["Ga", 0.1667, 0.3333, 0.3719], ["Ga", 0.3333, 0.6667, 0.3719], ["Ga", 0.3333, 0.1667, 0.3719], ["Ga", 0.5, 0.5, 0.3719], ["Ga", 0.6667, 0.8333, 0.3719], ["Ga", 0.5, 0.0, 0.3719], ["Ga", 0.6667, 0.3333, 0.3719], ["Ga", 0.8333, 0.6667, 0.3719], ["Ga", 0.8333, 0.1667, 0.3719], ["N", 0.1667, 0.6667, 0.3584], ["N", 0.3333, 1.0, 0.3584], ["N", 0.1667, 0.1667, 0.3584], ["N", 0.3333, 0.5, 0.3584], ["N", 0.5, 0.8333, 0.3584], ["N", 0.5, 0.3333, 0.3584], ["N", 0.6667, 0.6667, 0.3584], ["N", 0.8333, 1.0, 0.3584], ["N", 0.6667, 0.1667, 0.3584], ["N", 0.8333, 0.5, 0.3584], ["N", 0.0, 0.8333, 0.3584], ["N", 1.0, 0.3333, 0.3584], ["H", 0.3333, 1.0, 0.3369], ["H", 0.1667, 0.1667, 0.3369], ["H", 0.3333, 0.5, 0.3369], ["H", 0.5, 0.8333, 0.3369], ["H", 0.6667, 0.6667, 0.3369], ["H", 0.6667, 0.1667, 0.3369], ["H", 0.8333, 0.5, 0.3369], ["H", 0.0, 0.8333, 0.3369], ["H", 1.0, 0.3333, 0.3369], ["Ga", 0.9988, 0.4968, 0.0071], ["Ga", 0.1666, 0.8304, 0.0025], ["Ga", 0.0053, 0.997, 0.9984], ["Ga", 0.1613, 0.3326, 0.9972], ["Ga", 0.3357, 0.6653, 0.9997], ["Ga", 0.3301, 0.1662, 0.0107], ["Ga", 0.4938, 0.4995, 0.0019], ["Ga", 0.6697, 0.836, 0.0009], ["Ga", 0.5013, 0.9976, 0.9969], ["Ga", 0.6583, 0.325, 0.9966], ["Ga", 0.8351, 0.6677, 0.0014], ["Ga", 0.8266, 0.1596, 0.9967], ["N", 0.1675, 0.6632, 0.0146], ["N", 0.3347, 0.9993, 0.0138], ["N", 0.163, 0.1676, 0.014], ["N", 0.327, 0.4965, 0.0141], ["N", 0.5002, 0.8324, 0.0136], ["N", 0.4994, 0.3348, 0.0141], ["N", 0.6659, 0.6645, 0.0137], ["N", 0.8402, 0.0014, 0.0127], ["N", 0.6635, 0.1639, 0.0125], ["N", 0.8284, 0.4952, 0.0122], ["N", 0.0009, 0.8316, 0.0147], ["N", 0.9928, 0.3266, 0.013], ["Ga", 0.1684, 0.6669, 0.0559], ["Ga", 0.3349, 0.9977, 0.0557], ["Ga", 0.1628, 0.1668, 0.0556], ["Ga", 0.3318, 0.4995, 0.0547], ["Ga", 0.5003, 0.8336, 0.0544], ["Ga", 0.5032, 0.3363, 0.0558], ["Ga", 0.6666, 0.6673, 0.0549], ["Ga", 0.8345, 0.0009, 0.054], ["Ga", 0.6666, 0.166, 0.0534], ["Ga", 0.831, 0.499, 0.0549], ["Ga", 0.9999, 0.834, 0.0552], ["Ga", 0.9987, 0.3298, 0.0547], ["N", 0.0, 0.5, 0.0681], ["N", 0.1667, 0.8333, 0.0681], ["N", 0.0, 0.0, 0.0681], ["N", 0.1667, 0.3333, 0.0681], ["N", 0.3333, 0.6667, 0.0681], ["N", 0.3333, 0.1667, 0.0681], ["N", 0.5, 0.5, 0.0681], ["N", 0.6667, 0.8333, 0.0681], ["N", 0.5, 0.0, 0.0681], ["N", 0.6667, 0.3333, 0.0681], ["N", 0.8333, 0.6667, 0.0681], ["N", 0.8333, 0.1667, 0.0681], ["Ga", 0.0, 0.5, 0.1093], ["Ga", 0.1667, 0.8333, 0.1093], ["Ga", 0.0, 0.0, 0.1093], ["Ga", 0.1667, 0.3333, 0.1093], ["Ga", 0.3333, 0.6667, 0.1093], ["Ga", 0.3333, 0.1667, 0.1093], ["Ga", 0.5, 0.5, 0.1093], ["Ga", 0.6667, 0.8333, 0.1093], ["Ga", 0.5, 0.0, 0.1093], ["Ga", 0.6667, 0.3333, 0.1093], ["Ga", 0.8333, 0.6667, 0.1093], ["Ga", 0.8333, 0.1667, 0.1093], ["N", 0.1667, 0.6667, 0.1228], ["N", 0.3333, 1.0, 0.1228], ["N", 0.1667, 0.1667, 0.1228], ["N", 0.3333, 0.5, 0.1228], ["N", 0.5, 0.8333, 0.1228], ["N", 0.5, 0.3333, 0.1228], ["N", 0.6667, 0.6667, 0.1228], ["N", 0.8333, 1.0, 0.1228], ["N", 0.6667, 0.1667, 0.1228], ["N", 0.8333, 0.5, 0.1228], ["N", 0.0, 0.8333, 0.1228], ["N", 1.0, 0.3333, 0.1228], ["Ga", 0.1667, 0.6667, 0.164], ["Ga", 0.3333, 1.0, 0.164], ["Ga", 0.1667, 0.1667, 0.164], ["Ga", 0.3333, 0.5, 0.164], ["Ga", 0.5, 0.8333, 0.164], ["Ga", 0.5, 0.3333, 0.164], ["Ga", 0.6667, 0.6667, 0.164], ["Ga", 0.8333, 1.0, 0.164], ["Ga", 0.6667, 0.1667, 0.164], ["Ga", 0.8333, 0.5, 0.164], ["Ga", 0.0, 0.8333, 0.164], ["Ga", 1.0, 0.3333, 0.164], ["N", 0.0, 0.5, 0.1775], ["N", 0.1667, 0.8333, 0.1775], ["N", 0.0, 0.0, 0.1775], ["N", 0.1667, 0.3333, 0.1775], ["N", 0.3333, 0.6667, 0.1775], ["N", 0.3333, 0.1667, 0.1775], ["N", 0.5, 0.5, 0.1775], ["N", 0.6667, 0.8333, 0.1775], ["N", 0.5, 0.0, 0.1775], ["N", 0.6667, 0.3333, 0.1775], ["N", 0.8333, 0.6667, 0.1775], ["N", 0.8333, 0.1667, 0.1775], ["Ga", 0.0, 0.5, 0.2187], ["Ga", 0.1667, 0.8333, 0.2187], ["Ga", 0.0, 0.0, 0.2187], ["Ga", 0.1667, 0.3333, 0.2187], ["Ga", 0.3333, 0.6667, 0.2187], ["Ga", 0.3333, 0.1667, 0.2187], ["Ga", 0.5, 0.5, 0.2187], ["Ga", 0.6667, 0.8333, 0.2187], ["Ga", 0.5, 0.0, 0.2187], ["Ga", 0.6667, 0.3333, 0.2187], ["Ga", 0.8333, 0.6667, 0.2187], ["Ga", 0.8333, 0.1667, 0.2187], ["N", 0.1667, 0.6667, 0.2321], ["N", 0.3333, 1.0, 0.2321], ["N", 0.1667, 0.1667, 0.2321], ["N", 0.3333, 0.5, 0.2321], ["N", 0.5, 0.8333, 0.2321], ["N", 0.5, 0.3333, 0.2321], ["N", 0.6667, 0.6667, 0.2321], ["N", 0.8333, 1.0, 0.2321], ["N", 0.6667, 0.1667, 0.2321], ["N", 0.8333, 0.5, 0.2321], ["N", 0.0, 0.8333, 0.2321], ["N", 1.0, 0.3333, 0.2321], ["H", 0.3333, 1.0, 0.2536], ["H", 0.1667, 0.1667, 0.2536], ["H", 0.3333, 0.5, 0.2536], ["H", 0.5, 0.8333, 0.2536], ["H", 0.6667, 0.6667, 0.2536], ["H", 0.6667, 0.1667, 0.2536], ["H", 0.8333, 0.5, 0.2536], ["H", 0.0, 0.8333, 0.2536], ["H", 1.0, 0.3333, 0.2536], ["O", 0.6804, 0.2153, 0.6888], ["N", 0.4267, 0.9319, 0.717], ["Hf", 0.9191, 0.1251, 0.7703], ["O", 0.474, 0.4796, 0.7737], ["Hf", 0.6411, 0.9583, 0.9329], ["O", 0.3319, 0.1664, 0.6287], ["O", 0.2226, 0.0806, 0.7797], ["Hf", 0.387, 0.9915, 0.882], ["O", 0.6953, 0.5429, 0.6823], ["O", 0.6925, 0.9424, 0.7467], ["Sr", 0.7769, 0.3234, 0.924], ["N", 0.9779, 0.0259, 0.7386], ["O", 0.6719, 0.6443, 0.8033], ["O", 0.1784, 0.6233, 0.7378], ["Hf", 0.2249, 0.8239, 0.8219], ["O", 0.8413, 0.2277, 0.7412], ["O", 0.5393, 0.5164, 0.8577], ["Sr", 0.4246, 0.682, 0.7493], ["N", 0.1503, 0.3319, 0.9587], ["Hf", 0.6982, 0.5396, 0.7696], ["Hf", 0.1024, 0.0126, 0.7055], ["O", 0.509, 0.2027, 0.8898], ["N", 0.9347, 0.8692, 0.905], ["Sr", 0.8214, 0.1189, 0.8565], ["Hf", 0.3531, 0.0134, 0.7488], ["O", 0.6414, 0.3649, 0.795], ["Hf", 0.4726, 0.5002, 0.818], ["O", 0.6843, 0.839, 0.9623], ["O", 0.4322, 0.3488, 0.6724], ["Hf", 0.8177, 0.2972, 0.6518], ["O", 0.0638, 0.2044, 0.8454], ["O", 0.8437, 0.6902, 0.9624], ["O", 0.1655, 0.6397, 0.8], ["N", 0.467, 0.8986, 0.9043], ["Hf", 0.0208, 0.9098, 0.7671], ["N", 0.2209, 0.9198, 0.911], ["O", 0.3312, 0.6614, 0.9608], ["Hf", 0.1316, 0.5438, 0.6539], ["O", 0.3371, 0.2918, 0.8128], ["N", 0.9424, 0.9911, 0.7994], ["Hf", 0.8416, 0.9895, 0.6541], ["O", 0.2782, 0.6276, 0.688], ["O", 0.7895, 0.6272, 0.6264], ["N", 0.1176, 0.2817, 0.7743], ["Hf", 0.0836, 0.5718, 0.8899], ["O", 0.0443, 0.7878, 0.7966], ["Hf", 0.0245, 0.8182, 0.9374], ["N", 0.0266, 0.0413, 0.6325], ["O", 0.3471, 0.9247, 0.7862], ["Hf", 0.6469, 0.0655, 0.72], ["O", 0.0533, 0.6468, 0.6798], ["Sr", 0.1002, 0.4193, 0.8225], ["Sr", 0.841, 0.4737, 0.7079], ["Hf", 0.7554, 0.7372, 0.8835], ["O", 0.0557, 0.9917, 0.9611], ["O", 0.358, 0.5782, 0.8244], ["O", 0.8023, 0.1373, 0.9586], ["Sr", 0.9978, 0.1297, 0.9284], ["O", 0.4237, 0.9448, 0.8423], ["N", 0.288, 0.7013, 0.6303], ["Hf", 0.0706, 0.8545, 0.8734], ["O", 0.6187, 0.311, 0.9596], ["N", 0.1634, 0.7301, 0.8614], ["O", 0.8198, 0.7411, 0.7522], ["Hf", 0.3199, 0.8144, 0.9374], ["N", 0.8732, 0.5039, 0.7622], ["O", 0.1758, 0.3714, 0.6309], ["N", 0.1353, 0.8498, 0.7385], ["N", 0.4824, 0.9728, 0.9578], ["Hf", 0.3063, 0.4772, 0.9375], ["O", 0.6461, 0.3143, 0.6312], ["Hf", 0.7771, 0.8542, 0.7197], ["O", 0.3313, 0.4188, 0.7286], ["Sr", 0.3775, 0.1634, 0.9422], ["O", 0.9759, 0.3679, 0.6792], ["O", 0.7733, 0.0977, 0.9058], ["O", 0.6202, 0.4265, 0.7344], ["Sr", 0.0996, 0.3644, 0.7188], ["O", 0.6203, 0.7635, 0.913], ["Hf", 0.6194, 0.4757, 0.6452], ["O", 0.5793, 0.6743, 0.7122], ["Hf", 0.203, 0.2219, 0.6475], ["O", 0.9554, 0.3899, 0.8742], ["Hf", 0.6629, 0.655, 0.9432], ["N", 0.3508, 0.3527, 0.9128], ["O", 0.4866, 0.5192, 0.9628], ["Hf", 0.816, 0.8108, 0.8238], ["N", 0.9561, 0.4715, 0.6293], ["Sr", 0.4411, 0.1194, 0.6697], ["O", 0.2076, 0.9362, 0.6823], ["O", 0.6985, 0.841, 0.6305], ["Hf", 0.1383, 0.121, 0.8208], ["Hf", 0.756, 0.2956, 0.7733], ["O", 0.2533, 0.5852, 0.9077], ["O", 0.3156, 0.1605, 0.7301], ["Hf", 0.072, 0.6622, 0.767], ["Hf", 0.2971, 0.2888, 0.7632], ["O", 0.5735, 0.1455, 0.7552], ["O", 0.1697, 0.8103, 0.9645], ["N", 0.1967, 0.9961, 0.8431], ["N", 0.888, 0.7343, 0.8531], ["Sr", 0.0036, 0.7889, 0.6498], ["O", 0.9971, 0.6257, 0.9194], ["N", 0.7111, 0.8477, 0.8525], ["O", 0.4945, 0.5336, 0.6276], ["N", 0.9117, 0.8891, 0.6865], ["Hf", 0.5156, 0.3956, 0.8905], ["Hf", 0.5089, 0.4655, 0.7078], ["Sr", 0.4566, 0.1483, 0.8143], ["O", 0.7136, 0.9679, 0.6906], ["O", 0.136, 0.1884, 0.6865], ["O", 0.8353, 0.2165, 0.8], ["Sr", 0.488, 0.7253, 0.6603], ["Hf", 0.2204, 0.7674, 0.7047], ["N", 0.81, 0.1377, 0.6323], ["Sr", 0.4533, 0.7286, 0.8676], ["N", 0.6823, 0.5506, 0.9094]]}, "structure_after_r2scan": {"lattice_angstrom": [[9.567, 5.524, 0.0], [-9.567, 5.524, 0.0], [0.0, 0.0, 47.513]], "sites_fractional": [["Ga", 0.9906, 0.4954, 0.5914], ["Ga", 0.1687, 0.8273, 0.5856], ["Ga", 0.0076, 0.0112, 0.5936], ["Ga", 0.1662, 0.3445, 0.5907], ["Ga", 0.3257, 0.6709, 0.5939], ["Ga", 0.3362, 0.1716, 0.5905], ["Ga", 0.4959, 0.5103, 0.5895], ["Ga", 0.6754, 0.8358, 0.5918], ["Ga", 0.5028, 0.9984, 0.5847], ["Ga", 0.6668, 0.333, 0.5907], ["Ga", 0.8249, 0.6596, 0.5889], ["Ga", 0.836, 0.1633, 0.593], ["N", 0.1589, 0.66, 0.5753], ["N", 0.3345, 0.0007, 0.5773], ["N", 0.1718, 0.1757, 0.5773], ["N", 0.3305, 0.5086, 0.5767], ["N", 0.5036, 0.8322, 0.578], ["N", 0.502, 0.3393, 0.5777], ["N", 0.6657, 0.6707, 0.5756], ["N", 0.8383, 0.0009, 0.5771], ["N", 0.668, 0.1674, 0.5773], ["N", 0.8277, 0.4963, 0.5754], ["N", 0.0014, 0.835, 0.5794], ["N", 0.9961, 0.3306, 0.5769], ["Ga", 0.1655, 0.6637, 0.5352], ["Ga", 0.3333, 0.0012, 0.5348], ["Ga", 0.1666, 0.1684, 0.5365], ["Ga", 0.3323, 0.5008, 0.5362], ["Ga", 0.5006, 0.8305, 0.5362], ["Ga", 0.5011, 0.3352, 0.5364], ["Ga", 0.6662, 0.6674, 0.5355], ["Ga", 0.834, 0.0004, 0.5366], ["Ga", 0.6694, 0.1689, 0.5357], ["Ga", 0.8333, 0.4993, 0.5355], ["Ga", 0.9987, 0.8341, 0.5364], ["Ga", 0.9996, 0.3328, 0.5364], ["N", 0.0, 0.5, 0.5224], ["N", 0.1667, 0.8333, 0.5224], ["N", 0.0, 0.0, 0.5224], ["N", 0.1667, 0.3333, 0.5224], ["N", 0.3333, 0.6667, 0.5224], ["N", 0.3333, 0.1667, 0.5224], ["N", 0.5, 0.5, 0.5224], ["N", 0.6667, 0.8333, 0.5224], ["N", 0.5, 0.0, 0.5224], ["N", 0.6667, 0.3333, 0.5224], ["N", 0.8333, 0.6667, 0.5224], ["N", 0.8333, 0.1667, 0.5224], ["Ga", 0.0, 0.5, 0.4812], ["Ga", 0.1667, 0.8333, 0.4812], ["Ga", 0.0, 0.0, 0.4812], ["Ga", 0.1667, 0.3333, 0.4812], ["Ga", 0.3333, 0.6667, 0.4812], ["Ga", 0.3333, 0.1667, 0.4812], ["Ga", 0.5, 0.5, 0.4812], ["Ga", 0.6667, 0.8333, 0.4812], ["Ga", 0.5, 0.0, 0.4812], ["Ga", 0.6667, 0.3333, 0.4812], ["Ga", 0.8333, 0.6667, 0.4812], ["Ga", 0.8333, 0.1667, 0.4812], ["N", 0.1667, 0.6667, 0.4677], ["N", 0.3333, 1.0, 0.4677], ["N", 0.1667, 0.1667, 0.4677], ["N", 0.3333, 0.5, 0.4677], ["N", 0.5, 0.8333, 0.4677], ["N", 0.5, 0.3333, 0.4677], ["N", 0.6667, 0.6667, 0.4677], ["N", 0.8333, 1.0, 0.4677], ["N", 0.6667, 0.1667, 0.4677], ["N", 0.8333, 0.5, 0.4677], ["N", 0.0, 0.8333, 0.4677], ["N", 1.0, 0.3333, 0.4677], ["Ga", 0.1667, 0.6667, 0.4265], ["Ga", 0.3333, 1.0, 0.4265], ["Ga", 0.1667, 0.1667, 0.4265], ["Ga", 0.3333, 0.5, 0.4265], ["Ga", 0.5, 0.8333, 0.4265], ["Ga", 0.5, 0.3333, 0.4265], ["Ga", 0.6667, 0.6667, 0.4265], ["Ga", 0.8333, 1.0, 0.4265], ["Ga", 0.6667, 0.1667, 0.4265], ["Ga", 0.8333, 0.5, 0.4265], ["Ga", 0.0, 0.8333, 0.4265], ["Ga", 1.0, 0.3333, 0.4265], ["N", 0.0, 0.5, 0.4131], ["N", 0.1667, 0.8333, 0.4131], ["N", 0.0, 0.0, 0.4131], ["N", 0.1667, 0.3333, 0.4131], ["N", 0.3333, 0.6667, 0.4131], ["N", 0.3333, 0.1667, 0.4131], ["N", 0.5, 0.5, 0.4131], ["N", 0.6667, 0.8333, 0.4131], ["N", 0.5, 0.0, 0.4131], ["N", 0.6667, 0.3333, 0.4131], ["N", 0.8333, 0.6667, 0.4131], ["N", 0.8333, 0.1667, 0.4131], ["Ga", 0.0, 0.5, 0.3719], ["Ga", 0.1667, 0.8333, 0.3719], ["Ga", 0.0, 0.0, 0.3719], ["Ga", 0.1667, 0.3333, 0.3719], ["Ga", 0.3333, 0.6667, 0.3719], ["Ga", 0.3333, 0.1667, 0.3719], ["Ga", 0.5, 0.5, 0.3719], ["Ga", 0.6667, 0.8333, 0.3719], ["Ga", 0.5, 0.0, 0.3719], ["Ga", 0.6667, 0.3333, 0.3719], ["Ga", 0.8333, 0.6667, 0.3719], ["Ga", 0.8333, 0.1667, 0.3719], ["N", 0.1667, 0.6667, 0.3584], ["N", 0.3333, 1.0, 0.3584], ["N", 0.1667, 0.1667, 0.3584], ["N", 0.3333, 0.5, 0.3584], ["N", 0.5, 0.8333, 0.3584], ["N", 0.5, 0.3333, 0.3584], ["N", 0.6667, 0.6667, 0.3584], ["N", 0.8333, 1.0, 0.3584], ["N", 0.6667, 0.1667, 0.3584], ["N", 0.8333, 0.5, 0.3584], ["N", 0.0, 0.8333, 0.3584], ["N", 1.0, 0.3333, 0.3584], ["H", 0.3333, 1.0, 0.3369], ["H", 0.1667, 0.1667, 0.3369], ["H", 0.3333, 0.5, 0.3369], ["H", 0.5, 0.8333, 0.3369], ["H", 0.6667, 0.6667, 0.3369], ["H", 0.6667, 0.1667, 0.3369], ["H", 0.8333, 0.5, 0.3369], ["H", 0.0, 0.8333, 0.3369], ["H", 1.0, 0.3333, 0.3369], ["Ga", 0.0013, 0.4978, 0.0064], ["Ga", 0.1684, 0.8307, 0.0019], ["Ga", 0.0074, 0.9979, 0.998], ["Ga", 0.1633, 0.3342, 0.997], ["Ga", 0.3383, 0.6666, 0.9997], ["Ga", 0.3313, 0.1664, 0.0099], ["Ga", 0.4962, 0.501, 0.0016], ["Ga", 0.6713, 0.8365, 0.0005], ["Ga", 0.5041, 0.9974, 0.9962], ["Ga", 0.6617, 0.3256, 0.9964], ["Ga", 0.8373, 0.669, 0.0008], ["Ga", 0.8287, 0.1598, 0.9963], ["N", 0.1696, 0.6639, 0.0146], ["N", 0.3364, 0.9999, 0.0136], ["N", 0.1647, 0.1684, 0.014], ["N", 0.3296, 0.4976, 0.0142], ["N", 0.5027, 0.8333, 0.0138], ["N", 0.501, 0.3352, 0.0138], ["N", 0.6682, 0.6654, 0.0137], ["N", 0.8419, 0.0014, 0.0127], ["N", 0.6656, 0.1641, 0.0125], ["N", 0.8311, 0.4967, 0.0122], ["N", 0.0031, 0.8323, 0.0145], ["N", 0.9944, 0.3274, 0.013], ["Ga", 0.1685, 0.6669, 0.0555], ["Ga", 0.335, 0.9978, 0.0552], ["Ga", 0.163, 0.1669, 0.0551], ["Ga", 0.332, 0.4996, 0.0544], ["Ga", 0.5006, 0.8338, 0.0542], ["Ga", 0.5032, 0.3363, 0.0553], ["Ga", 0.6669, 0.6676, 0.0546], ["Ga", 0.8347, 0.0009, 0.0536], ["Ga", 0.6667, 0.1658, 0.0531], ["Ga", 0.8313, 0.4992, 0.0544], ["Ga", 1.0, 0.834, 0.0548], ["Ga", 0.9985, 0.3299, 0.0544], ["N", 0.0, 0.5, 0.0681], ["N", 0.1667, 0.8333, 0.0681], ["N", 0.0, 0.0, 0.0681], ["N", 0.1667, 0.3333, 0.0681], ["N", 0.3333, 0.6667, 0.0681], ["N", 0.3333, 0.1667, 0.0681], ["N", 0.5, 0.5, 0.0681], ["N", 0.6667, 0.8333, 0.0681], ["N", 0.5, 0.0, 0.0681], ["N", 0.6667, 0.3333, 0.0681], ["N", 0.8333, 0.6667, 0.0681], ["N", 0.8333, 0.1667, 0.0681], ["Ga", 0.0, 0.5, 0.1093], ["Ga", 0.1667, 0.8333, 0.1093], ["Ga", 0.0, 0.0, 0.1093], ["Ga", 0.1667, 0.3333, 0.1093], ["Ga", 0.3333, 0.6667, 0.1093], ["Ga", 0.3333, 0.1667, 0.1093], ["Ga", 0.5, 0.5, 0.1093], ["Ga", 0.6667, 0.8333, 0.1093], ["Ga", 0.5, 0.0, 0.1093], ["Ga", 0.6667, 0.3333, 0.1093], ["Ga", 0.8333, 0.6667, 0.1093], ["Ga", 0.8333, 0.1667, 0.1093], ["N", 0.1667, 0.6667, 0.1228], ["N", 0.3333, 1.0, 0.1228], ["N", 0.1667, 0.1667, 0.1228], ["N", 0.3333, 0.5, 0.1228], ["N", 0.5, 0.8333, 0.1228], ["N", 0.5, 0.3333, 0.1228], ["N", 0.6667, 0.6667, 0.1228], ["N", 0.8333, 1.0, 0.1228], ["N", 0.6667, 0.1667, 0.1228], ["N", 0.8333, 0.5, 0.1228], ["N", 0.0, 0.8333, 0.1228], ["N", 1.0, 0.3333, 0.1228], ["Ga", 0.1667, 0.6667, 0.164], ["Ga", 0.3333, 1.0, 0.164], ["Ga", 0.1667, 0.1667, 0.164], ["Ga", 0.3333, 0.5, 0.164], ["Ga", 0.5, 0.8333, 0.164], ["Ga", 0.5, 0.3333, 0.164], ["Ga", 0.6667, 0.6667, 0.164], ["Ga", 0.8333, 1.0, 0.164], ["Ga", 0.6667, 0.1667, 0.164], ["Ga", 0.8333, 0.5, 0.164], ["Ga", 0.0, 0.8333, 0.164], ["Ga", 1.0, 0.3333, 0.164], ["N", 0.0, 0.5, 0.1775], ["N", 0.1667, 0.8333, 0.1775], ["N", 0.0, 0.0, 0.1775], ["N", 0.1667, 0.3333, 0.1775], ["N", 0.3333, 0.6667, 0.1775], ["N", 0.3333, 0.1667, 0.1775], ["N", 0.5, 0.5, 0.1775], ["N", 0.6667, 0.8333, 0.1775], ["N", 0.5, 0.0, 0.1775], ["N", 0.6667, 0.3333, 0.1775], ["N", 0.8333, 0.6667, 0.1775], ["N", 0.8333, 0.1667, 0.1775], ["Ga", 0.0, 0.5, 0.2187], ["Ga", 0.1667, 0.8333, 0.2187], ["Ga", 0.0, 0.0, 0.2187], ["Ga", 0.1667, 0.3333, 0.2187], ["Ga", 0.3333, 0.6667, 0.2187], ["Ga", 0.3333, 0.1667, 0.2187], ["Ga", 0.5, 0.5, 0.2187], ["Ga", 0.6667, 0.8333, 0.2187], ["Ga", 0.5, 0.0, 0.2187], ["Ga", 0.6667, 0.3333, 0.2187], ["Ga", 0.8333, 0.6667, 0.2187], ["Ga", 0.8333, 0.1667, 0.2187], ["N", 0.1667, 0.6667, 0.2321], ["N", 0.3333, 1.0, 0.2321], ["N", 0.1667, 0.1667, 0.2321], ["N", 0.3333, 0.5, 0.2321], ["N", 0.5, 0.8333, 0.2321], ["N", 0.5, 0.3333, 0.2321], ["N", 0.6667, 0.6667, 0.2321], ["N", 0.8333, 1.0, 0.2321], ["N", 0.6667, 0.1667, 0.2321], ["N", 0.8333, 0.5, 0.2321], ["N", 0.0, 0.8333, 0.2321], ["N", 1.0, 0.3333, 0.2321], ["H", 0.3333, 1.0, 0.2536], ["H", 0.1667, 0.1667, 0.2536], ["H", 0.3333, 0.5, 0.2536], ["H", 0.5, 0.8333, 0.2536], ["H", 0.6667, 0.6667, 0.2536], ["H", 0.6667, 0.1667, 0.2536], ["H", 0.8333, 0.5, 0.2536], ["H", 0.0, 0.8333, 0.2536], ["H", 1.0, 0.3333, 0.2536], ["O", 0.687, 0.2163, 0.6886], ["N", 0.4338, 0.9348, 0.7159], ["Hf", 0.9309, 0.1261, 0.7701], ["O", 0.486, 0.4824, 0.773], ["Hf", 0.648, 0.9603, 0.932], ["O", 0.3382, 0.1698, 0.6289], ["O", 0.2353, 0.08, 0.7788], ["Hf", 0.3938, 0.9928, 0.8817], ["O", 0.7012, 0.5407, 0.6816], ["O", 0.6949, 0.9392, 0.7467], ["Sr", 0.7763, 0.3258, 0.921], ["N", 0.9839, 0.0232, 0.7386], ["O", 0.6847, 0.6379, 0.8042], ["O", 0.1942, 0.627, 0.7387], ["Hf", 0.2327, 0.8228, 0.8216], ["O", 0.8493, 0.226, 0.7408], ["O", 0.5332, 0.5185, 0.858], ["Sr", 0.4376, 0.6868, 0.7531], ["N", 0.1523, 0.3361, 0.9587], ["Hf", 0.7081, 0.5378, 0.7696], ["Hf", 0.1081, 0.0138, 0.7052], ["O", 0.5124, 0.2046, 0.8908], ["N", 0.9418, 0.8739, 0.9051], ["Sr", 0.8309, 0.1183, 0.8551], ["Hf", 0.3614, 0.0141, 0.7488], ["O", 0.6532, 0.3631, 0.7947], ["Hf", 0.4817, 0.5012, 0.8172], ["O", 0.6848, 0.8381, 0.9623], ["O", 0.436, 0.3513, 0.6724], ["Hf", 0.8212, 0.2963, 0.6518], ["O", 0.0767, 0.2053, 0.8456], ["O", 0.8465, 0.692, 0.9621], ["O", 0.169, 0.6373, 0.8009], ["N", 0.4723, 0.8997, 0.9042], ["Hf", 0.0299, 0.9081, 0.7668], ["N", 0.2272, 0.9226, 0.9115], ["O", 0.3366, 0.6634, 0.9613], ["Hf", 0.1355, 0.5449, 0.6541], ["O", 0.3495, 0.2923, 0.8122], ["N", 0.9552, 0.9934, 0.7992], ["Hf", 0.8455, 0.989, 0.6544], ["O", 0.2794, 0.621, 0.6878], ["O", 0.7873, 0.6231, 0.6259], ["N", 0.1296, 0.2823, 0.7747], ["Hf", 0.0904, 0.5745, 0.8897], ["O", 0.0498, 0.786, 0.7968], ["Hf", 0.0312, 0.8215, 0.9368], ["N", 0.0318, 0.0408, 0.6326], ["O", 0.3539, 0.9201, 0.7858], ["Hf", 0.6541, 0.0642, 0.7198], ["O", 0.0586, 0.645, 0.6803], ["Sr", 0.1089, 0.4185, 0.8221], ["Sr", 0.8465, 0.4709, 0.7079], ["Hf", 0.7645, 0.7402, 0.8832], ["O", 0.0618, 0.9948, 0.9613], ["O", 0.3714, 0.5861, 0.821], ["O", 0.8076, 0.1361, 0.9585], ["Sr", 0.007, 0.1346, 0.9269], ["O", 0.4347, 0.9474, 0.8423], ["N", 0.2945, 0.7054, 0.6304], ["Hf", 0.0796, 0.8572, 0.8732], ["O", 0.6271, 0.3146, 0.9595], ["N", 0.176, 0.737, 0.8621], ["O", 0.8274, 0.7403, 0.7521], ["Hf", 0.324, 0.8139, 0.9368], ["N", 0.8832, 0.5024, 0.7614], ["O", 0.1788, 0.3709, 0.6303], ["N", 0.1426, 0.8471, 0.7384], ["N", 0.4869, 0.9743, 0.9574], ["Hf", 0.3104, 0.4792, 0.9376], ["O", 0.6494, 0.3129, 0.631], ["Hf", 0.7829, 0.8534, 0.7202], ["O", 0.3389, 0.4163, 0.7286], ["Sr", 0.3849, 0.1649, 0.9413], ["O", 0.9827, 0.3661, 0.6784], ["O", 0.7799, 0.1005, 0.905], ["O", 0.6276, 0.4264, 0.734], ["Sr", 0.1125, 0.3742, 0.7187], ["O", 0.6284, 0.7679, 0.9126], ["Hf", 0.6187, 0.4715, 0.6452], ["O", 0.5846, 0.6744, 0.7127], ["Hf", 0.2077, 0.2234, 0.6474], ["O", 0.9645, 0.3924, 0.8741], ["Hf", 0.6664, 0.6556, 0.9426], ["N", 0.3516, 0.3517, 0.9133], ["O", 0.4905, 0.5214, 0.9628], ["Hf", 0.8287, 0.8103, 0.8233], ["N", 0.9587, 0.4741, 0.6294], ["Sr", 0.4426, 0.124, 0.6727], ["O", 0.2088, 0.9329, 0.6822], ["O", 0.7025, 0.842, 0.6306], ["Hf", 0.1502, 0.123, 0.8205], ["Hf", 0.7664, 0.2937, 0.7729], ["O", 0.2588, 0.5906, 0.9087], ["O", 0.3223, 0.1576, 0.7287], ["Hf", 0.0809, 0.661, 0.7671], ["Hf", 0.3078, 0.289, 0.7628], ["O", 0.5801, 0.1434, 0.7552], ["O", 0.1722, 0.8066, 0.9644], ["N", 0.2052, 0.9957, 0.8427], ["N", 0.8963, 0.7333, 0.8535], ["Sr", 0.9966, 0.78, 0.6515], ["O", 0.0006, 0.6288, 0.9185], ["N", 0.7219, 0.8483, 0.8514], ["O", 0.4952, 0.5328, 0.6278], ["N", 0.9151, 0.8899, 0.6864], ["Hf", 0.5141, 0.396, 0.8899], ["Hf", 0.517, 0.4685, 0.708], ["Sr", 0.4682, 0.1457, 0.8133], ["O", 0.7162, 0.9655, 0.6902], ["O", 0.1413, 0.1894, 0.6862], ["O", 0.8472, 0.2179, 0.8], ["Sr", 0.495, 0.7292, 0.6623], ["Hf", 0.2279, 0.7684, 0.7051], ["N", 0.8134, 0.1373, 0.6321], ["Sr", 0.4642, 0.7332, 0.866], ["N", 0.6822, 0.5489, 0.9091]]}, "definitions": "The barrier for holes is the channel's valence edge less the insulator's, and that for electrons is the insulator's conduction edge less the channel's. By our own rule, the glass's valence edge passes over one filled level for every 20 anions, which in oxides usually puts it 0.2 to 0.7 eV under the highest, and with nitrogen can put it further. Its conduction edge passes over up to as many empty levels that are spread over fewer than ten atoms.", "run_times": ["r²SCAN and HSE06 on the channel's crystal (4 atoms): 11 s on 16 vCPUs (Intel Xeon).", "melt, quench and vibrations of the glass with PET-MAD, 6 runs (99 atoms): 633 to 1,628 s each on 4 vCPUs (AMD EPYC, Intel Xeon).", "r²SCAN relaxation of the glass in the DFT code, 6 runs (99 atoms): 252 to 571 s each on 16 vCPUs (Intel Xeon).", "levels of the glass in the DFT code, once with HSE06 and twice with dielectric-dependent PBE0, 6 runs (99 atoms): 800 to 1,305 s each on 16 vCPUs (Intel Xeon).", "melt and quench of the insulator on the channel with PET-MAD, 10 runs (285 atoms): 949 to 1,520 s each on 16 vCPUs (AMD EPYC).", "r²SCAN relaxation of the stack in the DFT code, 10 runs (375 atoms): 633 to 1,257 s each on 16 vCPUs (Intel Xeon)."]}